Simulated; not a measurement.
{"material": "amorphous Sc₀.₆Ti₀.₄O₁.₇ on SiGe", "family": "amorphous insulators on silicon, germanium and other cubic channels", "design": {"channel": "SiGe", "host": "Sc", "guest": "Ti", "share": 0.4, "nitrogen": 0}, "what": "one periodic stack of amorphous Sc₀.₆Ti₀.₄O₁.₇ and SiGe(001), with two interfaces", "formula": "Sc28Ti19Ge44O96Si44", "method": "A stack is periodic, with two abrupt interfaces on SiGe(001), and has no native oxide, interlayer, hydrogen or fixed charge. The insulator has just enough extra anions to take the electrons of the faces' cut bonds. The channel is an unstrained, ordered cell of eight atoms, and not a random alloy. The insulator was melted and quenched between the faces by the learned potential PET-MAD, with every mass set to 25 u, under restraints that keep the channel whole, its back bonds free of anions, the anions apart and the film unpolarised. Then r²SCAN relaxed it for up to about eight steps at one k-point, with the channel's inner planes held, and lined up the two sides by the potentials at their atoms. The insulator's edges are medians over 6 cells of the glass alone, which PET-MAD quenched and r²SCAN relaxed. They are from PBE0 with 1/ε∞ of exact exchange, in one snapshot of PET-MAD's zero-point and 300 K vibrations. The channel's edges are HSE06's at r²SCAN's lattice, with the valence edge raised as spin–orbit coupling raises r²SCAN's. The code is our DFT code, but for the channel's lattice and spin–orbit shift and the glass's ε∞, which are VASP's.", "check_against_measurements": {"summary": "This method failed its check, against internal photoemission from one group on 12 channels and photoemission from seven groups on silicon. Between channels, a change in the insulator's conduction edge over the channel's valence edge was 0.68 eV off (root mean square), where 0.5 was allowed and predicting no change gives 0.70. A change of insulator was 0.69 eV off for electrons, against 0.64, and 0.87 for holes, against 0.92. Without silica, both were about twice as far off as predicting no change. Against internal photoemission, the conduction edges of insulators other than silica lay 0.5 eV too low on silicon, on average, and 0.5 eV too high on germanium. Barriers for holes were 0.7 eV too high on average, and Al₂O₃'s and HfO₂'s on silicon 0.9 to 2.3 eV too high. Nine of the alloy channels weren't compared, SiGe among them. The channel's gap, which the barrier for electrons subtracts, is unchecked, as are the density, the permittivity and the bonds.", "properties": {}}, "caveats": ["The potential feels no long-range field, and it sets where the ions near the interface end up, and so the interface's dipole. Melting eight pairs again in r²SCAN moved their mean barriers by up to 0.7 eV, and the standard errors leave that out.", "A stack has a gap if r²SCAN gives it over 0.3 eV at its one k-point. The others are averaged in, and the mean is unsound if they are the majority.", "By our own rule, a cell is partly crystallised if its cations' strongest Bragg peak is over half a perfect crystal's. Glassy ones have 0.15 to 0.4 of it, and some lie between.", "The hybrid's gaps of these glasses can miss those of real films by about 2 eV either way. Silica's is 9.9 eV against a measured 8.9 (Afanas'ev and Stesmans, 2000)."], "this_stack": {"electron_barrier_ev": 1.157, "hole_barrier_ev": 3.194, "r2scan_gap_at_one_k_point_ev": 1.18}, "mean_of_all_stacks": {"electron_barrier_ev": 1.162, "hole_barrier_ev": 3.19, "percent_with_a_gap": 60.0}, "partly_crystallised": false, "strongest_bragg_peak_of_the_cations": 0.255, "mean_atom_of_the_channel_faces": {"bonds_to_insulator_anions": 2.0, "bonds_to_insulator_cations": 0.062, "bonds_along_the_face": 0.0, "share_with_under_four_bonds": 0.0}, "largest_force_left_ev_angstrom": 0.094, "quench_ps": 13.8, "structure_from_learned_potential": {"lattice_angstrom": [[11.106, 0.0, 0.0], [0.0, 11.106, 0.0], [0.0, 0.0, 31.652]], "sites_fractional": [["Si", 0.0183, 0.0283, 0.4355], ["Ge", 0.2338, 0.2311, 0.437], ["Si", 0.0294, 0.5226, 0.4388], ["Ge", 0.2373, 0.7497, 0.4386], ["Si", 0.5276, 0.0168, 0.4378], ["Ge", 0.7246, 0.2384, 0.4363], ["Si", 0.5165, 0.5104, 0.4368], ["Ge", 0.7276, 0.7303, 0.4438], ["Si", 0.1224, 0.3774, 0.395], ["Ge", 0.3841, 0.1211, 0.3951], ["Si", 0.12, 0.8838, 0.394], ["Ge", 0.3809, 0.6291, 0.396], ["Si", 0.6159, 0.3752, 0.3918], ["Ge", 0.879, 0.1345, 0.394], ["Si", 0.6279, 0.8763, 0.3955], ["Ge", 0.8779, 0.623, 0.398], ["Si", 0.0036, 0.2546, 0.3504], ["Ge", 0.2502, 0.0018, 0.3509], ["Si", 0.0003, 0.7506, 0.3522], ["Ge", 0.25, 0.5027, 0.3519], ["Si", 0.4984, 0.2493, 0.3498], ["Ge", 0.7527, 0.0016, 0.3516], ["Si", 0.5055, 0.7524, 0.3517], ["Ge", 0.7489, 0.5013, 0.3517], ["Si", 0.1223, 0.125, 0.307], ["Ge", 0.3778, 0.375, 0.307], ["Si", 0.1223, 0.625, 0.307], ["Ge", 0.3778, 0.875, 0.307], ["Si", 0.6223, 0.125, 0.307], ["Ge", 0.8778, 0.375, 0.307], ["Si", 0.6223, 0.625, 0.307], ["Ge", 0.8778, 0.875, 0.307], ["Si", 0.0027, 0.0, 0.2632], ["Ge", 0.2472, 0.25, 0.2632], ["Si", 0.0027, 0.5, 0.2632], ["Ge", 0.2472, 0.75, 0.2632], ["Si", 0.5027, 0.0, 0.2632], ["Ge", 0.7472, 0.25, 0.2632], ["Si", 0.5027, 0.5, 0.2632], ["Ge", 0.7472, 0.75, 0.2632], ["Si", 0.1223, 0.375, 0.2193], ["Ge", 0.3778, 0.125, 0.2193], ["Si", 0.1223, 0.875, 0.2193], ["Ge", 0.3778, 0.625, 0.2193], ["Si", 0.6223, 0.375, 0.2193], ["Ge", 0.8778, 0.125, 0.2193], ["Si", 0.6223, 0.875, 0.2193], ["Ge", 0.8778, 0.625, 0.2193], ["Si", 0.0027, 0.25, 0.1754], ["Ge", 0.2472, 0.0, 0.1754], ["Si", 0.0027, 0.75, 0.1754], ["Ge", 0.2472, 0.5, 0.1754], ["Si", 0.5027, 0.25, 0.1754], ["Ge", 0.7472, 0.0, 0.1754], ["Si", 0.5027, 0.75, 0.1754], ["Ge", 0.7472, 0.5, 0.1754], ["Si", 0.1223, 0.125, 0.1316], ["Ge", 0.3778, 0.375, 0.1316], ["Si", 0.1223, 0.625, 0.1316], ["Ge", 0.3778, 0.875, 0.1316], ["Si", 0.6223, 0.125, 0.1316], ["Ge", 0.8778, 0.375, 0.1316], ["Si", 0.6223, 0.625, 0.1316], ["Ge", 0.8778, 0.875, 0.1316], ["Si", 0.0011, 0.0024, 0.0863], ["Ge", 0.2497, 0.2486, 0.0864], ["Si", 0.003, 0.5017, 0.0849], ["Ge", 0.2467, 0.7514, 0.0854], ["Si", 0.5033, 0.0, 0.0852], ["Ge", 0.7473, 0.2486, 0.0849], ["Si", 0.5033, 0.5008, 0.0904], ["Ge", 0.7544, 0.7426, 0.0858], ["Si", 0.1278, 0.3778, 0.0423], ["Ge", 0.383, 0.1304, 0.0396], ["Si", 0.12, 0.8805, 0.0405], ["Ge", 0.3899, 0.6262, 0.0463], ["Si", 0.6122, 0.3776, 0.0446], ["Ge", 0.882, 0.1278, 0.0395], ["Si", 0.6244, 0.8664, 0.0441], ["Ge", 0.8893, 0.6277, 0.0353], ["Si", 0.0276, 0.2393, 0.9973], ["Ge", 0.2313, 0.0258, 0.9953], ["Si", 0.9905, 0.7847, 0.9894], ["Ge", 0.273, 0.4978, 0.0001], ["Si", 0.4757, 0.2846, 0.9961], ["Ge", 0.7634, 0.9739, 0.9993], ["Si", 0.5218, 0.7298, 0.9985], ["Ge", 0.7206, 0.5148, 0.9985], ["Sc", 0.8906, 0.3951, 0.9134], ["O", 0.3967, 0.6293, 0.7159], ["O", 0.5, 0.0022, 0.8787], ["O", 0.8754, 0.8694, 0.9789], ["O", 0.1614, 0.2263, 0.6791], ["Ti", 0.1094, 0.1693, 0.7303], ["O", 0.5985, 0.452, 0.6625], ["O", 0.2454, 0.8075, 0.6688], ["O", 0.3322, 0.6808, 0.7898], ["O", 0.287, 0.481, 0.6271], ["O", 0.5188, 0.2565, 0.8587], ["Sc", 0.3743, 0.2591, 0.8214], ["Sc", 0.9073, 0.183, 0.5861], ["O", 0.2934, 0.0254, 0.6338], ["O", 0.0212, 0.1606, 0.7936], ["O", 0.2662, 0.509, 0.534], ["O", 0.7169, 0.178, 0.6267], ["O", 0.7263, 0.4498, 0.9456], ["Sc", 0.2078, 0.7317, 0.7291], ["O", 0.1296, 0.6279, 0.4493], ["Ti", 0.9647, 0.8353, 0.8031], ["O", 0.9347, 0.4817, 0.7881], ["O", 0.757, 0.1972, 0.798], ["O", 0.8836, 0.7148, 0.8293], ["O", 0.6225, 0.6364, 0.9774], ["O", 0.6065, 0.6162, 0.4578], ["O", 0.4075, 0.0745, 0.7091], ["Sc", 0.3228, 0.9903, 0.8814], ["O", 0.9314, 0.9584, 0.4683], ["O", 0.4697, 0.4543, 0.4819], ["Sc", 0.4764, 0.2353, 0.6948], ["Ti", 0.544, 0.5719, 0.5228], ["O", 0.2636, 0.9655, 0.9446], ["O", 0.4582, 0.9359, 0.4715], ["Ti", 0.643, 0.9337, 0.9019], ["O", 0.4726, 0.1197, 0.7925], ["O", 0.9763, 0.7577, 0.5359], ["O", 0.5489, 0.2421, 0.9556], ["O", 0.7682, 0.3251, 0.4789], ["O", 0.3732, 0.3804, 0.9806], ["O", 0.0234, 0.8884, 0.6234], ["Sc", 0.1157, 0.7429, 0.6342], ["O", 0.1034, 0.0223, 0.7129], ["O", 0.4798, 0.4662, 0.5644], ["O", 0.3866, 0.3869, 0.7102], ["Ti", 0.7048, 0.4217, 0.706], ["Sc", 0.1839, 0.318, 0.6251], ["O", 0.8051, 0.8339, 0.6783], ["Sc", 0.8507, 0.9259, 0.6229], ["O", 0.2404, 0.1702, 0.8591], ["O", 0.0526, 0.8583, 0.8508], ["O", 0.9802, 0.2476, 0.5319], ["Sc", 0.2667, 0.7659, 0.9425], ["O", 0.9984, 0.4926, 0.4873], ["Sc", 0.6032, 0.3102, 0.6001], ["O", 0.746, 0.52, 0.8403], ["O", 0.5551, 0.5047, 0.8787], ["Sc", 0.8212, 0.3603, 0.8208], ["O", 0.9118, 0.5479, 0.562], ["O", 0.0514, 0.6912, 0.6922], ["Ti", 0.3693, 0.9322, 0.6761], ["O", 0.2428, 0.5905, 0.9572], ["Sc", 0.7038, 0.6053, 0.901], ["O", 0.094, 0.164, 0.5979], ["Ti", 0.3801, 0.3449, 0.5318], ["O", 0.306, 0.0536, 0.5367], ["O", 0.7426, 0.7858, 0.5871], ["Sc", 0.6131, 0.1172, 0.8363], ["O", 0.6567, 0.2569, 0.7082], ["O", 0.7288, 0.0068, 0.8626], ["O", 0.6732, 0.7751, 0.8969], ["O", 0.7698, 0.7655, 0.496], ["O", 0.6859, 0.0031, 0.9524], ["Sc", 0.8772, 0.3898, 0.5215], ["O", 0.1228, 0.1393, 0.9802], ["Ti", 0.8156, 0.6888, 0.5474], ["Sc", 0.7916, 0.6077, 0.7835], ["O", 0.6977, 0.5672, 0.5372], ["O", 0.5056, 0.8786, 0.6555], ["O", 0.2004, 0.688, 0.58], ["Ti", 0.7968, 0.1904, 0.6766], ["Ti", 0.8857, 0.687, 0.6924], ["O", 0.0282, 0.3982, 0.6172], ["Sc", 0.6024, 0.3403, 0.9072], ["O", 0.9668, 0.3109, 0.9592], ["O", 0.8586, 0.012, 0.565], ["Ti", 0.9513, 0.9245, 0.5257], ["O", 0.8649, 0.9619, 0.7822], ["Sc", 0.335, 0.4986, 0.7582], ["O", 0.9371, 0.2163, 0.7234], ["Sc", 0.4037, 0.1021, 0.5862], ["Ti", 0.8664, 0.1232, 0.7663], ["Ti", 0.0888, 0.5039, 0.8042], ["O", 0.062, 0.76, 0.9453], ["O", 0.25, 0.1668, 0.7678], ["O", 0.8826, 0.6164, 0.6398], ["O", 0.8896, 0.5771, 0.9072], ["Ti", 0.8871, 0.4646, 0.6153], ["O", 0.7841, 0.5718, 0.7163], ["O", 0.0863, 0.9912, 0.532], ["Sc", 0.5495, 0.7967, 0.6006], ["O", 0.1984, 0.3684, 0.809], ["Sc", 0.4314, 0.5228, 0.6669], ["O", 0.3014, 0.9501, 0.8158], ["O", 0.5036, 0.2433, 0.5487], ["O", 0.4371, 0.7879, 0.9635], ["O", 0.8254, 0.3666, 0.669], ["Sc", 0.9957, 0.7033, 0.8842], ["O", 0.6192, 0.8608, 0.7491], ["O", 0.4831, 0.9383, 0.5718], ["O", 0.1604, 0.5506, 0.7552], ["O", 0.3495, 0.8748, 0.7369], ["O", 0.4691, 0.7063, 0.54], ["O", 0.6906, 0.4306, 0.7719], ["Sc", 0.2231, 0.7812, 0.8267], ["O", 0.9966, 0.3421, 0.8567], ["O", 0.1199, 0.1214, 0.4562], ["O", 0.5916, 0.641, 0.7926], ["Ti", 0.7655, 0.8941, 0.7344], ["O", 0.8648, 0.7578, 0.7506], ["O", 0.7949, 0.35, 0.5811], ["O", 0.9155, 0.0907, 0.6467], ["O", 0.2805, 0.2757, 0.5711], ["Sc", 0.1093, 0.047, 0.6468], ["Sc", 0.3728, 0.8924, 0.5231], ["O", 0.4707, 0.2323, 0.6326], ["O", 0.2922, 0.8078, 0.8838], ["O", 0.2444, 0.7725, 0.4945], ["Sc", 0.4748, 0.7471, 0.7581], ["Ti", 0.1108, 0.2419, 0.8335], ["O", 0.1152, 0.6168, 0.8447], ["Ti", 0.3508, 0.0336, 0.7676], ["O", 0.4422, 0.418, 0.8], ["O", 0.6217, 0.1202, 0.4533], ["Sc", 0.1548, 0.1611, 0.5337], ["O", 0.4486, 0.6517, 0.6198], ["O", 0.1046, 0.8003, 0.7739], ["O", 0.2758, 0.2757, 0.4889], ["Ti", 0.5805, 0.4994, 0.8196], ["Sc", 0.1275, 0.6333, 0.522], ["O", 0.7736, 0.0577, 0.7179], ["Ti", 0.3316, 0.5818, 0.5835], ["O", 0.7623, 0.3063, 0.8793]]}, "structure_after_r2scan": {"lattice_angstrom": [[11.106, 0.0, 0.0], [0.0, 11.106, 0.0], [0.0, 0.0, 31.652]], "sites_fractional": [["Si", 0.0149, 0.0225, 0.4359], ["Ge", 0.2281, 0.225, 0.4372], ["Si", 0.0258, 0.5182, 0.4397], ["Ge", 0.234, 0.7436, 0.4386], ["Si", 0.5267, 0.0134, 0.4389], ["Ge", 0.7215, 0.2352, 0.4377], ["Si", 0.5143, 0.507, 0.4368], ["Ge", 0.725, 0.726, 0.4444], ["Si", 0.1198, 0.3733, 0.3959], ["Ge", 0.3817, 0.119, 0.3963], ["Si", 0.1192, 0.8799, 0.3946], ["Ge", 0.3791, 0.6269, 0.3964], ["Si", 0.6157, 0.3711, 0.3927], ["Ge", 0.8764, 0.1327, 0.3951], ["Si", 0.6264, 0.8729, 0.3965], ["Ge", 0.875, 0.6206, 0.3991], ["Si", 0.0007, 0.2522, 0.3505], ["Ge", 0.2487, 0.9995, 0.3509], ["Si", 0.9984, 0.7484, 0.3523], ["Ge", 0.2478, 0.4998, 0.352], ["Si", 0.4962, 0.2476, 0.35], ["Ge", 0.7507, 0.999, 0.3518], ["Si", 0.504, 0.751, 0.3517], ["Ge", 0.7473, 0.4986, 0.3517], ["Si", 0.1223, 0.125, 0.307], ["Ge", 0.3778, 0.375, 0.307], ["Si", 0.1223, 0.625, 0.307], ["Ge", 0.3778, 0.875, 0.307], ["Si", 0.6223, 0.125, 0.307], ["Ge", 0.8778, 0.375, 0.307], ["Si", 0.6223, 0.625, 0.307], ["Ge", 0.8778, 0.875, 0.307], ["Si", 0.0027, 0.0, 0.2632], ["Ge", 0.2472, 0.25, 0.2632], ["Si", 0.0027, 0.5, 0.2632], ["Ge", 0.2472, 0.75, 0.2632], ["Si", 0.5027, 0.0, 0.2632], ["Ge", 0.7472, 0.25, 0.2632], ["Si", 0.5027, 0.5, 0.2632], ["Ge", 0.7472, 0.75, 0.2632], ["Si", 0.1223, 0.375, 0.2193], ["Ge", 0.3778, 0.125, 0.2193], ["Si", 0.1223, 0.875, 0.2193], ["Ge", 0.3778, 0.625, 0.2193], ["Si", 0.6223, 0.375, 0.2193], ["Ge", 0.8778, 0.125, 0.2193], ["Si", 0.6223, 0.875, 0.2193], ["Ge", 0.8778, 0.625, 0.2193], ["Si", 0.0027, 0.25, 0.1754], ["Ge", 0.2472, 0.0, 0.1754], ["Si", 0.0027, 0.75, 0.1754], ["Ge", 0.2472, 0.5, 0.1754], ["Si", 0.5027, 0.25, 0.1754], ["Ge", 0.7472, 0.0, 0.1754], ["Si", 0.5027, 0.75, 0.1754], ["Ge", 0.7472, 0.5, 0.1754], ["Si", 0.1223, 0.125, 0.1316], ["Ge", 0.3778, 0.375, 0.1316], ["Si", 0.1223, 0.625, 0.1316], ["Ge", 0.3778, 0.875, 0.1316], ["Si", 0.6223, 0.125, 0.1316], ["Ge", 0.8778, 0.375, 0.1316], ["Si", 0.6223, 0.625, 0.1316], ["Ge", 0.8778, 0.875, 0.1316], ["Si", 0.9997, 0.0016, 0.0869], ["Ge", 0.2503, 0.2476, 0.0874], ["Si", 0.0021, 0.5015, 0.0856], ["Ge", 0.2465, 0.7513, 0.0868], ["Si", 0.5023, 1.0, 0.0863], ["Ge", 0.7478, 0.248, 0.0864], ["Si", 0.5031, 0.5003, 0.0913], ["Ge", 0.7535, 0.7425, 0.0863], ["Si", 0.1272, 0.3763, 0.0444], ["Ge", 0.3805, 0.1265, 0.0404], ["Si", 0.1188, 0.8771, 0.0418], ["Ge", 0.3868, 0.6248, 0.0481], ["Si", 0.6118, 0.3743, 0.0466], ["Ge", 0.8783, 0.1258, 0.0405], ["Si", 0.6214, 0.8663, 0.0454], ["Ge", 0.8859, 0.6244, 0.0357], ["Si", 0.0258, 0.2376, 0.0015], ["Ge", 0.2262, 0.0232, 0.9975], ["Si", 0.9868, 0.7816, 0.9923], ["Ge", 0.2716, 0.4938, 0.0032], ["Si", 0.4743, 0.2823, 0.9998], ["Ge", 0.7608, 0.9713, 0.0014], ["Si", 0.5177, 0.7291, 0.0014], ["Ge", 0.7148, 0.5129, 0.0011], ["Sc", 0.8837, 0.3866, 0.9175], ["O", 0.3825, 0.6231, 0.7174], ["O", 0.4962, 0.9936, 0.8813], ["O", 0.8743, 0.869, 0.9818], ["O", 0.1548, 0.2192, 0.6805], ["Ti", 0.1016, 0.162, 0.7315], ["O", 0.5989, 0.4806, 0.6815], ["O", 0.2436, 0.8014, 0.67], ["O", 0.3335, 0.6723, 0.7927], ["O", 0.2851, 0.4709, 0.6277], ["O", 0.5091, 0.2478, 0.8622], ["Sc", 0.3673, 0.2506, 0.824], ["Sc", 0.901, 0.1689, 0.5861], ["O", 0.2915, 0.0219, 0.6363], ["O", 0.013, 0.1572, 0.7948], ["O", 0.266, 0.4975, 0.5348], ["O", 0.7118, 0.1612, 0.625], ["O", 0.719, 0.4478, 0.948], ["Sc", 0.2058, 0.7236, 0.7299], ["O", 0.128, 0.6216, 0.451], ["Ti", 0.9623, 0.8265, 0.8046], ["O", 0.9356, 0.4667, 0.7958], ["O", 0.7511, 0.1861, 0.8008], ["O", 0.8832, 0.7046, 0.8316], ["O", 0.6182, 0.6346, 0.9812], ["O", 0.6046, 0.6109, 0.4592], ["O", 0.4068, 0.0663, 0.7112], ["Sc", 0.3176, 0.9838, 0.8839], ["O", 0.9283, 0.9529, 0.4691], ["O", 0.4659, 0.4491, 0.4817], ["Sc", 0.4709, 0.2283, 0.6951], ["Ti", 0.5427, 0.5624, 0.5228], ["O", 0.2589, 0.9618, 0.947], ["O", 0.4606, 0.9335, 0.4739], ["Ti", 0.6396, 0.9256, 0.9042], ["O", 0.4653, 0.1116, 0.7957], ["O", 0.9754, 0.7475, 0.5372], ["O", 0.5457, 0.237, 0.9591], ["O", 0.7612, 0.3187, 0.4821], ["O", 0.3741, 0.3793, 0.9836], ["O", 0.0224, 0.8787, 0.6258], ["Sc", 0.1178, 0.7348, 0.6346], ["O", 0.097, 0.0147, 0.7141], ["O", 0.4796, 0.4535, 0.5645], ["O", 0.3787, 0.3783, 0.7111], ["Ti", 0.7081, 0.4119, 0.7131], ["Sc", 0.1777, 0.3092, 0.6259], ["O", 0.8036, 0.8204, 0.6798], ["Sc", 0.8489, 0.9129, 0.6243], ["O", 0.2342, 0.1584, 0.8617], ["O", 0.0483, 0.8517, 0.8523], ["O", 0.9779, 0.2387, 0.5333], ["Sc", 0.2625, 0.7621, 0.9458], ["O", 0.9956, 0.4882, 0.4887], ["Sc", 0.6019, 0.2892, 0.5928], ["O", 0.7418, 0.5096, 0.8427], ["O", 0.5501, 0.4996, 0.88], ["Sc", 0.8175, 0.3448, 0.8257], ["O", 0.906, 0.5394, 0.5648], ["O", 0.0522, 0.6795, 0.6919], ["Ti", 0.3676, 0.9248, 0.6777], ["O", 0.2385, 0.5878, 0.9607], ["Sc", 0.7021, 0.5971, 0.902], ["O", 0.0892, 0.1565, 0.5992], ["Ti", 0.3706, 0.3381, 0.5315], ["O", 0.2997, 0.0415, 0.5387], ["O", 0.7402, 0.775, 0.5888], ["Sc", 0.606, 0.1087, 0.8393], ["O", 0.6505, 0.2481, 0.7082], ["O", 0.7241, 0.9997, 0.8649], ["O", 0.6738, 0.7673, 0.8998], ["O", 0.768, 0.7568, 0.4974], ["O", 0.6835, 0.9976, 0.9539], ["Sc", 0.8764, 0.3824, 0.5225], ["O", 0.1211, 0.1396, 0.9829], ["Ti", 0.8132, 0.6789, 0.5484], ["Sc", 0.7946, 0.5952, 0.7869], ["O", 0.6949, 0.5572, 0.5385], ["O", 0.5025, 0.8665, 0.6575], ["O", 0.2024, 0.6777, 0.5806], ["Ti", 0.7874, 0.1816, 0.6756], ["Ti", 0.8876, 0.6719, 0.6949], ["O", 0.0263, 0.3968, 0.6202], ["Sc", 0.5927, 0.3354, 0.9103], ["O", 0.9608, 0.3115, 0.9645], ["O", 0.8555, 0.9985, 0.5662], ["Ti", 0.9473, 0.9139, 0.5257], ["O", 0.8639, 0.953, 0.7826], ["Sc", 0.3312, 0.4893, 0.7595], ["O", 0.9292, 0.2077, 0.7243], ["Sc", 0.3974, 0.0928, 0.5867], ["Ti", 0.8576, 0.1142, 0.7668], ["Ti", 0.0903, 0.4971, 0.8076], ["O", 0.0564, 0.7549, 0.9478], ["O", 0.243, 0.1571, 0.7695], ["O", 0.8664, 0.6011, 0.6434], ["O", 0.8879, 0.5681, 0.9088], ["Ti", 0.8806, 0.4531, 0.6173], ["O", 0.8156, 0.5439, 0.7229], ["O", 0.0814, 0.9813, 0.534], ["Sc", 0.5468, 0.7862, 0.6016], ["O", 0.1903, 0.3583, 0.8142], ["Sc", 0.4268, 0.5169, 0.6696], ["O", 0.2985, 0.9412, 0.8175], ["O", 0.4953, 0.2274, 0.5472], ["O", 0.4335, 0.7858, 0.9658], ["O", 0.8158, 0.3517, 0.6672], ["Sc", 0.9935, 0.6961, 0.8867], ["O", 0.6171, 0.8504, 0.7507], ["O", 0.4776, 0.9284, 0.5739], ["O", 0.1581, 0.5427, 0.758], ["O", 0.3456, 0.8664, 0.7384], ["O", 0.4679, 0.6956, 0.5419], ["O", 0.6896, 0.4172, 0.7754], ["Sc", 0.2218, 0.7728, 0.8288], ["O", 0.9875, 0.3183, 0.8638], ["O", 0.1163, 0.1144, 0.4578], ["O", 0.591, 0.6302, 0.7931], ["Ti", 0.7627, 0.8829, 0.7347], ["O", 0.859, 0.7464, 0.7524], ["O", 0.7919, 0.3374, 0.581], ["O", 0.9106, 0.0802, 0.6474], ["O", 0.2761, 0.2664, 0.5717], ["Sc", 0.1043, 0.0396, 0.648], ["Sc", 0.3722, 0.8834, 0.5236], ["O", 0.4734, 0.2353, 0.6328], ["O", 0.2842, 0.803, 0.8865], ["O", 0.2443, 0.7647, 0.495], ["Sc", 0.4722, 0.7375, 0.7593], ["Ti", 0.1014, 0.2294, 0.8372], ["O", 0.1165, 0.6093, 0.8484], ["Ti", 0.3452, 0.0257, 0.7692], ["O", 0.4371, 0.4095, 0.8019], ["O", 0.6216, 0.1152, 0.4553], ["Sc", 0.1494, 0.1513, 0.5339], ["O", 0.4478, 0.64, 0.6214], ["O", 0.1017, 0.7881, 0.7758], ["O", 0.2705, 0.2663, 0.4899], ["Ti", 0.5764, 0.4907, 0.8214], ["Sc", 0.1291, 0.6283, 0.5218], ["O", 0.7668, 0.0479, 0.7189], ["Ti", 0.3321, 0.5697, 0.5846], ["O", 0.7521, 0.2983, 0.8831]]}, "definitions": "The barrier for holes is the channel's valence edge less the insulator's, and that for electrons is the insulator's conduction edge less the channel's. By our own rule, the glass's valence edge passes over one filled level for every 20 anions, which in oxides usually puts it 0.2 to 0.7 eV under the highest, and with nitrogen can put it further. Its conduction edge passes over up to as many empty levels that are spread over fewer than ten atoms.", "run_times": ["r²SCAN and HSE06 on the channel's crystal in our DFT code (8 atoms): 40 s on 16 vCPUs (AMD EPYC).", "melt, quench and vibrations of the glass with PET-MAD, 6 runs (108 atoms): 1,281 to 2,616 s each on 4 vCPUs (AMD EPYC, Intel Xeon).", "r²SCAN relaxation of the glass in our DFT code, 6 runs (108 atoms): 129 to 663 s each on 16 vCPUs (AMD EPYC, Intel Xeon).", "levels of the glass in our DFT code, once with HSE06 and twice with dielectric-dependent PBE0, 6 runs (108 atoms): 391 to 522 s each on 16 vCPUs (AMD EPYC, Intel Xeon).", "melt and quench of the insulator on the channel with PET-MAD, 10 runs (231 atoms): 591 to 1,131 s each on 16 vCPUs (AMD EPYC, Intel Xeon).", "r²SCAN relaxation of the stack in our DFT code, 10 runs (231 atoms): 208 to 783 s each on 16 vCPUs (AMD EPYC, Intel Xeon)."]}